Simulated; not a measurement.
{"formula": "MgAl2VO6", "space_group": "P1", "property": "lattice thermal conductivity", "of": {"temperature_K": 600}, "method": {"name": "the phonons' Boltzmann equation with three-phonon, four-phonon and isotope scattering but none by spins, and wave-like tunnelling between branches, on forces from r²SCAN+U", "program": "The DFT code, phono3py 4.13 and FourPhonon 1.3, with our own scripts for the force constants", "known_error": "In our test of r²SCAN near 300 K on 44 crystals that are bonded in three dimensions, it lay typically 13% above single crystals' measured values and 50% above polycrystals', and one in ten was off by a factor of 2. None of those was a metal or a magnet, or held hydrogen."}, "notes": ["The crystal is taken as perfectly ordered, and any mixing of its elements on one kind of site, as in a solid solution, would usually lower the conductivity, and greatly if their masses differ widely.", "The conductivity is a mean over directions, for the perfect lattice as it is at 0 K, whether or not that survives to this temperature.", "The force constants were fitted to the forces in 296 randomly displaced supercells, with Born charges found by perturbation theory with PBEsol+U, on the crystal as relaxed in that, with a U of 2.4 eV on V.", "The forces are those of the ferromagnetic state that was calculated, at 0 K. Heat that the spins carry is left out, and so is their scattering of phonons. That scattering would lower the lattice's part, above all where the spins are disordered. In our test at 300 K, MnF₂, MnO and MnTe, and NiO and Fe₂O₃ with a U, came out at 0.7 to 1.4 times their measured conductivities, but Cr₂O₃ at 3.4 times.", "The strongest bonds set the cubic forces' share, which says little of a loosely held atom.", "The carriers' medians are weighted by the heat that each mode carries, and that of the free path needn't be the product of the other two. These medians follow whichever modes still carry the heat, so more scattering can raise them.", "Branches are counted from the lowest at each wavevector.", "The phonons' mesh has 891 wavevectors, and a listed mode's share of the heat is that of all its equivalent wavevectors together. The modes nearest Γ also stand for the longer waves that the mesh misses, so their shares, and those of the lowest frequencies, depend on the mesh.", "Tunnelling between branches is in the conductivity, and is left out of the shares of the heat and of the medians.", "An element's sites are numbered in the order in which the structure lists them.", "The heat capacity and the diffusivity too are the vibrations' alone.", "Wavevectors q are in the reciprocal axes of the conventional cell.", "The remaining notes are on the crystal's structure and ground state.", "r²SCAN+U can choose the wrong magnetic order, or give one to a crystal that really has none.", "A U can give moments to a compound with one d electron that really has none, as it does the metal SrVO₃, and VO₂, whose ions really pair."], "values": {"conductivity_W_per_m_K": 6.2, "conductivity_by_axis_W_per_m_K": {"a": 6.6, "b": 5.9, "c": 6.1}, "principal_conductivities_W_per_m_K": [5.7, 6.2, 6.6], "isotopically_pure_conductivity_W_per_m_K": 6.2, "conductivity_in_100_nm_grains_W_per_m_K": 5.0, "conductivity_by_axis_within_one_100_nm_grain_W_per_m_K": {"a": 5.4, "b": 4.9, "c": 5.0}, "frequency_below_which_heat_is_carried_in_100_nm_grains_cm-1": {"50%": 136, "90%": 354}, "percent_of_heat_by_the_lowest_three_branches_in_100_nm_grains": 80, "lattice_thermal_diffusivity_mm2_per_s": 1.5, "isochoric_heat_capacity_MJ_per_m3_K": 4.06, "heat_carriers": {"median_free_path_nm": 17, "median_speed_km_per_s": 5.2, "median_lifetime_ps": 2.6, "percent_of_heat_capacity_that_carries_half_the_heat": 0.62}, "frequency_below_which_heat_is_carried_cm-1": {"50%": 119, "90%": 309}, "percent_of_heat_by_frequency_cm-1": {"0 to 50": 8, "50 to 100": 35, "100 to 150": 23, "150 to 200": 16, "200 to 250": 5, "250 to 300": 3, "300 to 350": 2, "350 to 400": 2, "400 to 450": 2, "over 450": 4}, "percent_of_heat_by_branch": {"1": 20, "2": 37, "3": 27, "4": 2, "5": 2, "6": 2, "7 to 30": 11}, "modes_that_carry_the_most_heat": [{"branch": 3, "at": "q = (0, 0, 1/9)", "equivalent_wavevectors": 2, "frequency_cm-1": 81, "speed_km_per_s": 9.4, "lifetime_ps": 9.8, "percent_of_heat": 3.1}, {"branch": 3, "at": "q = (1/11, 0, 0)", "equivalent_wavevectors": 2, "frequency_cm-1": 77, "speed_km_per_s": 10, "lifetime_ps": 8.9, "percent_of_heat": 2.9}, {"branch": 3, "at": "q = (1/11, 1/9, 0)", "equivalent_wavevectors": 2, "frequency_cm-1": 86, "speed_km_per_s": 9.7, "lifetime_ps": 6.3, "percent_of_heat": 2.2}, {"branch": 2, "at": "q = (1/11, 0, −1/9)", "equivalent_wavevectors": 2, "frequency_cm-1": 56, "speed_km_per_s": 5.7, "lifetime_ps": 20, "percent_of_heat": 2.1}, {"branch": 1, "at": "q = (0, 1/9, 0)", "equivalent_wavevectors": 2, "frequency_cm-1": 57, "speed_km_per_s": 5.5, "lifetime_ps": 16, "percent_of_heat": 1.6}, {"branch": 1, "at": "q = (1/11, 1/9, 1/9)", "equivalent_wavevectors": 2, "frequency_cm-1": 49, "speed_km_per_s": 5.9, "lifetime_ps": 13, "percent_of_heat": 1.6}, {"branch": 3, "at": "q = (0, 1/9, 1/9)", "equivalent_wavevectors": 2, "frequency_cm-1": 88, "speed_km_per_s": 9.5, "lifetime_ps": 4.7, "percent_of_heat": 1.5}, {"branch": 2, "at": "q = (1/11, 1/9, 1/9)", "equivalent_wavevectors": 2, "frequency_cm-1": 60, "speed_km_per_s": 5.5, "lifetime_ps": 15, "percent_of_heat": 1.5}], "heat_capacity_weighted_anharmonic_linewidth_percent_of_frequency": 3.4, "cubic_forces_at_classical_thermal_displacements_percent_of_harmonic": 18, "four_phonon_percent_of_heat_carrying_phonons_scattering": 9, "tunnelling_percent_of_conductivity": 16}, "structure": {"cell": {"a": 4.846, "b": 4.913, "c": 5.226, "alpha": 62.06, "beta": 89.72, "gamma": 60.77}, "sites": [["Mg", "1a", 0, 0, 0], ["Al", "1a", 0.2964, 0.4177, 0.8691], ["Al", "1a", 0.7873, 0.4323, 0.3655], ["V", "1a", 0.4945, 0.0099, 0.4767], ["O", "1a", 0.0834, 0.5019, 0.1658], ["O", "1a", 0.2113, 0.9071, 0.6589], ["O", "1a", 0.4263, 0.9114, 0.1669], ["O", "1a", 0.5815, 0.2409, 0.6605], ["O", "1a", 0.6723, 0.2536, 0.1719], ["O", "1a", 0.9081, 0.5393, 0.6516]], "relaxed_in": "r²SCAN+U (U = 1 eV on V)", "starting_structure": "a calculated one from the Alexandria database"}, "ground_state": {"method": "r²SCAN+U", "program": "dft", "energy_above_hull_meV_per_atom": 57, "magnetic_order": "ferromagnetic"}, "notes_on_the_results": {"notes": ["The direction of the lowest principal value lies 15° from the normal to a and c.", "The conductivity would be 9% higher without four-phonon scattering, and unchanged in the relaxation-time approximation.", "Our own correction for the longest sound waves, which phono3py's mesh samples poorly, gives 12% of the conductivity.", "The grains' walls are taken to scatter every phonon. The conductivity in grains includes 0.99 W/(m K) of tunnelling, which was calculated again with the walls' scattering added to the modes' widths. The values by axis within one grain include tunnelling.", "Tunnelling isn't calculated again for the mean values without four-phonon scattering and with one isotope of each element, but is held at 0.98 W/(m K).", "By the fitted force constants, the lowest optical mode at Γ is 240 cm⁻¹, with 36% of its kinetic energy on Al (27% on Al2), 27% on Mg, 20% on V and 17% on O; and the lowest mode of the waves that double the cell, at q = (1/2, 1/2, 1/2), is 153 cm⁻¹, with 39% of its kinetic energy on V, 31% on O and 26% on Al (15% on Al2 and 11% on Al1). A mode can be low because its atoms are heavy, so these shares needn't show which atom is held most loosely.", "A separate calculation of its harmonic spectrum, by frozen waves, found no imaginary mode at its own wavevectors."]}, "run_times": {"this_property": ["Drawing of randomly displaced supercells: 2 s on 4 vCPUs (AMD EPYC).", "r²SCAN+U single point, 300 runs (spin-polarised): from 7 s (30 atoms, 24 k-points) to 2.9 min (50 atoms, 16 k-points) on 16 vCPUs, summing to 2.1 h.", "PBEsol+U single point, 4 runs (10 atoms, spin-polarised): from 5 s (60 k-points, light settings) to 17 s (120 k-points) on 4 vCPUs (Intel Xeon), summing to 38 s.", "PBEsol+U search for the lowest filling of the orbitals, 2 runs (10 atoms, 3×3×3 k-mesh, spin-polarised, light settings): 4 to 20 s each on 4 vCPUs (Intel Xeon).", "PBEsol+U relaxation, 2 runs (10 atoms, spin-polarised): 19 s (448 k-points, 2 steps) and 21 s (120 k-points, 8 steps) on 16 vCPUs (Intel Xeon).", "PBEsol+U single point with band energies, 3 runs (10 atoms, 448 k-points, spin-polarised): from 10 s (bands at 15 k-points) to 17 s (bands at 81 k-points) on 16 vCPUs, summing to 44 s.", "PBEsol+U DFPT permittivity and Born charges with their ground state (10 atoms, 180 k-points, further k-points of its own for the field's response, spin-polarised): 45 s on 16 vCPUs (Intel Xeon).", "phono3py and FourPhonon, phonon Boltzmann transport with three-phonon scattering and randomly sampled four-phonon processes, after a fit of force constants to given forces (10 atoms, 891 three-phonon q-points): 16 min on 16 vCPUs (AMD EPYC).", "Together these used 38 vCPU-hours."]}}